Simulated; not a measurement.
{"formula": "Na2PdF5", "space_group": "C2/m", "property": "effective masses", "method": {"name": "r²SCAN without spin–orbit coupling or phonons, as the bare bands' conductivity masses, averaged over each edge's carriers at 300 K", "program": "The DFT code and BoltzTraP2 26.3.1", "known_error": "We have no test on magnets, whose masses depend strongly on the functional."}, "notes": ["A carrier's mass is the harmonic mean over directions.", "The distance to the next band is the least at one k-point, among the states within 0.1 eV of the edge.", "The moments are held in their order, which a real crystal may have lost at 300 K. Another order, even of nearly the same energy, can halve or double a heavy mass.", "Values are capped at 50 mₑ. A heavier mass is only rough, and the interpolation's noise can make it far too light.", "The remaining notes are on the crystal's structure and ground state.", "r²SCAN can choose the wrong magnetic order, or give one to a crystal that really has none."], "caution": "Some of these results are doubtful; see the notes after them.", "structure": {"cell": {"a": 10.197, "b": 4.356, "c": 6.585, "beta": 126.15}, "sites": [["Na", "4i", 0.204, 0, 0.751], ["Pd", "2a", 0, 0, 0], ["F", "2b", 0, 0.5, 0], ["F", "4i", 0.0497, 0, 0.334], ["F", "4i", 0.2312, 0, 0.1383]], "relaxed_in": "r²SCAN", "starting_structure": "a calculated one from the Alexandria database"}, "values": {"electron_mass_mₑ": 0.85, "electron_masses_by_direction_mₑ": {"along b": 0.29, "at 6° from c": 36, "at 6° from the normal to the bc plane": "over 50"}, "electron_density_of_states_mass_mₑ": 6.9, "effective_density_of_conduction_states_at_300_K_per_cm3": 4.6e+20, "distance_to_the_next_conduction_band_of_its_spin_eV": 0.11, "hole_mass_mₑ": 0.58, "hole_masses_by_direction_mₑ": {"along b": 0.2, "along c": 26, "normal to the bc plane": "over 50"}, "hole_density_of_states_mass_mₑ": 5.0, "effective_density_of_valence_states_at_300_K_per_cm3": 2.8e+20, "distance_to_the_next_valence_band_of_its_spin_eV": 0.97}, "ground_state": {"method": "r²SCAN", "program": "dft", "energy_above_hull_meV_per_atom": 10, "magnetic_order": "antiferromagnetic"}, "notes_on_the_results": {"notes": ["Electrons: 0.29 mₑ along b, 35.5 at 6° from c and 240 at 6° from the normal to the bc plane, with a harmonic mean of 0.85. Their density-of-states mass, with all bands and valleys, is 6.91 mₑ. At the edge's own wavevector, the next band of its spin lies 0.20 eV higher. Among the states within 0.1 eV of the edge, that vertical distance falls to about 0.11 eV.", "Holes: 0.20 mₑ along b, 25.6 along c and 230 normal to the bc plane, with a harmonic mean of 0.58. Their density-of-states mass, with all bands and valleys, is 4.99 mₑ. At the edge's own wavevector, the next band of its spin lies 1.10 eV lower. Among the states within 0.1 eV of the edge, that vertical distance falls to about 0.97 eV.", "The gap of these bands, 1.20 eV, is well under HSE06's, 2.97, so a light band's mass is probably too light.", "The magnetic cell is twice as large as the crystal's primitive cell. That folds the bands, so the next band can be the same one, brought from another wavevector.", "The remaining notes are on the crystal's structure and ground state.", "Without a U, the gap in r²SCAN of a compound with moments on an open d shell can be several times too narrow."]}, "run_times": {"this_property": ["r²SCAN single point with band energies, 6 runs (16 atoms, 196 k-points, spin-polarised): from 15 s (bands at 272 k-points) to 69 s (bands at 320 k-points) on 16 vCPUs, summing to 3.9 min.", "BoltzTraP2, band interpolation and Boltzmann transport (16 atoms, 6 bands, 676 irreducible k-points): 12 s on 4 vCPUs (AMD EPYC).", "Together these used 64 vCPU-minutes."]}}